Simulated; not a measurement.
{"material": "amorphous SiO₂/largely crystalline HfO₂ with an oxide layer of Rb", "family": "dipole layers between amorphous silica and largely crystalline hafnia", "design": {"dopant": "Rb", "codopant": null, "share": 50}, "added_cations_1e14_per_cm2": {"Rb": 7.26}, "method": "Learned potentials made this structure. NEP89 quenched the two films, and PET-MAD relaxed them, and then, with every mass set to 25 u, melted the middle of the stack at 5000 K, held it at 3200 K for 4.5 ps, cooled it to 1400 K in 9 ps and then to 100 K, and relaxed it. r²SCAN at 500 eV (PAW, Γ point, dipole correction) then relaxed it for up to 12 steps, towards 0.12 eV/Å. Atoms tagged 0 stayed where the potentials put them, and those tagged 2 moved as one body. The undoped stacks' and crystalline oxides' values were calculated beforehand in the DFT code, with the same PAW files. A threshold shift is the vacuum step of a blank, which is the same stack with a layer of HfO₂, less this stack's.", "check_against_measurements": "This method missed its check: for six elements, differences between mean shifts were 0.32 V off, where 0.25 was allowed and predicting no change gives 0.44. That supports a large change's direction, and not its size. The other quantities are unchecked. No measured shift was compared for Rb.", "limits": "There is no silicon channel, gate metal or fixed charge, and the layer was put at the interface by hand. The potentials have no explicit long-range electrostatics. PET-MAD's energies favour large dipoles more than r²SCAN's do, so it probably exaggerates differences between layers. The slab's free faces can set its gap. The melt's height is fixed by an assumed volume for each oxide, which the added thickness mostly repeats.", "note": "This is one small glass. Its step scatters from glass to glass by 0.6 to 1.2 V, depending on the layer, so only the mean of many is a prediction. A state's shares are as the DFT code divides it among the atoms, and another division would give other shares.", "zero_of_the_shifts": "The blank only adds HfO₂ to HfO₂, which should shift nothing, yet its vacuum step lies 0.26 ± 0.05 V from that of the stack with no layer, for an unknown cause. So the zero of these shifts is unsure by about that much, and those from the blank were mostly more negative than the measured ones.", "threshold_shift_of_all_cells_V": {"mean": -2.166, "standard_error": 0.126, "cells": 112, "mean_from_the_stack_with_no_layer": -1.906}, "r2SCAN": {"vacuum_step_hafnia_less_silica_eV": 0.888, "slab_gap_eV": 2.743, "highest_filled_state_shares": {"O": 0.92, "Si": 0.0, "Hf": 0.04, "Rb": 0.04}, "lowest_empty_state_shares": {"O": 0.62, "Si": 0.26, "Hf": 0.0, "Rb": 0.12}, "threshold_shift_V": -2.257, "largest_force_left_eV_per_angstrom": 2.991, "dopants": {"Rb": {"effective_coordination_number": 5.3, "oxygen_bond_angstrom": 2.871, "share_of_its_oxygens_on_Si": 0.57, "share_of_its_oxygens_on_Hf": 0.5}}, "Si_O_Si_bridges": 46, "oxygens_on_one_Si": 5, "O_O_bonds": 0}, "structure_from_the_learned_potentials": {"cell_angstrom": [10.5, 10.5, 29.0], "elements": "O O Si O O O O Si Si O O Si O O O Si O O Si Si Si O O Si O O O Si O O Si Si O O O O O Si Si O O O Si Si O O Si O O Si O O O O O O O O O Si O Si Si O O O O Si Si O O Si Hf O O O Hf Hf O O O Hf O Hf O Hf Hf O O Hf Hf O O O O Hf O O O O Hf Hf O Hf Hf O O O O O O O O O Hf Hf Hf Hf O O O O O Hf O O Hf O O O O Hf O O O Hf Hf O O O Hf O O O Rb Rb Rb Rb Rb O O Rb O Rb Rb O", "tags": "100010111010110001101101111100110011101101010001000101011110010100001000112212121111212222222122211212122112112211121222122111111112122211221221111111111111", "positions_angstrom": [[7.503, 3.662, 10.343], [0.514, 7.755, 7.842], [7.578, 5.099, 5.88], [5.448, 2.96, 7.235], [10.028, 9.434, 13.553], [6.96, 9.418, 5.663], [9.505, 2.058, 11.03], [8.725, 3.444, 11.418], [2.632, 0.435, 9.406], [1.35, 4.02, 5.296], [10.179, 7.256, 15.126], [0.034, 3.964, 6.28], [1.04, 0.731, 10.012], [5.151, 7.971, 11.775], [3.249, 5.728, 5.526], [6.077, 6.374, 8.134], [7.47, 6.648, 5.307], [10.077, 6.378, 9.775], [9.815, 0.818, 10.027], [3.808, 7.034, 6.29], [6.439, 4.19, 13.077], [6.423, 5.715, 12.343], [5.039, 7.69, 5.462], [0.738, 7.281, 16.401], [1.572, 6.09, 11.469], [9.89, 7.014, 12.493], [4.847, 3.62, 9.557], [5.488, 6.422, 11.235], [6.71, 7.757, 7.567], [0.316, 5.029, 7.472], [5.999, 2.994, 10.522], [4.434, 8.958, 10.615], [4.504, 6.445, 7.664], [2.979, 3.756, 7.367], [1.672, 5.946, 16.371], [3.523, 10.34, 10.686], [9.902, 4.534, 11.517], [4.164, 3.02, 8.192], [10.441, 6.055, 11.334], [1.78, 7.902, 13.634], [4.05, 3.232, 5.044], [2.084, 5.942, 9.01], [5.555, 2.891, 5.628], [0.199, 7.996, 13.66], [9.461, 0.794, 8.474], [3.743, 1.508, 8.6], [9.966, 0.881, 6.945], [6.236, 1.406, 10.372], [0.534, 10.145, 6.632], [2.902, 4.169, 5.776], [2.411, 9.718, 8.372], [5.84, 9.397, 9.926], [6.595, 4.036, 5.116], [7.975, 3.523, 12.879], [0.008, 2.388, 6.668], [8.369, 10.369, 10.31], [6.161, 6.386, 9.759], [4.029, 5.688, 11.117], [3.324, 7.904, 10.065], [0.559, 6.25, 8.483], [9.084, 4.483, 5.715], [6.858, 0.125, 9.589], [1.488, 8.949, 7.286], [5.93, 4.299, 14.54], [8.576, 0.774, 6.135], [6.12, 1.372, 5.453], [6.996, 5.216, 7.416], [7.029, 0.372, 6.389], [2.754, 6.412, 10.398], [2.605, 8.134, 6.4], [6.599, 0.377, 8.014], [6.583, 7.89, 5.943], [1.541, 2.066, 18.241], [0.378, 0.274, 18.244], [6.454, 5.551, 23.948], [1.535, 0.303, 22.142], [4.193, 3.746, 19.85], [2.646, 9.05, 22.424], [7.892, 7.258, 18.382], [9.312, 3.802, 21.944], [5.632, 3.742, 18.305], [1.635, 5.471, 18.52], [0.363, 3.866, 18.165], [9.577, 3.826, 19.784], [4.012, 2.053, 23.913], [1.67, 9.194, 18.582], [0.06, 0.3, 23.53], [4.065, 0.304, 21.948], [9.261, 2.053, 23.904], [2.649, 2.053, 22.433], [7.896, 5.551, 22.42], [9.259, 5.556, 23.9], [6.456, 9.046, 23.949], [2.919, 2.039, 20.229], [1.203, 2.051, 23.956], [5.311, 0.298, 23.533], [4.063, 3.8, 21.949], [8.162, 0.428, 18.336], [0.134, 2.081, 19.927], [6.782, 3.799, 22.142], [4.246, 7.24, 19.766], [5.31, 7.298, 23.527], [2.898, 3.804, 18.264], [5.31, 3.799, 23.534], [7.898, 2.05, 22.426], [8.153, 5.547, 20.316], [5.42, 5.497, 20.273], [1.533, 3.801, 22.143], [8.118, 3.822, 18.32], [2.936, 0.291, 18.242], [9.31, 7.3, 21.937], [6.782, 0.3, 22.139], [0.167, 5.621, 19.975], [5.353, 6.775, 18.076], [6.854, 2.107, 18.818], [0.058, 3.801, 23.532], [6.905, 9.233, 18.285], [2.646, 5.553, 22.427], [1.202, 5.554, 23.95], [9.314, 0.305, 21.942], [6.802, 9.067, 16.385], [4.06, 7.298, 21.943], [6.455, 2.047, 23.953], [4.269, 0.331, 19.785], [8.166, 2.072, 20.339], [0.168, 8.941, 19.928], [9.563, 0.294, 19.823], [5.447, 2.059, 20.238], [5.649, 0.578, 18.186], [2.89, 5.48, 20.246], [2.92, 9.142, 20.299], [0.057, 7.3, 23.524], [8.167, 9.082, 20.242], [1.529, 7.301, 22.132], [4.012, 9.049, 23.899], [7.896, 9.05, 22.419], [6.736, 5.49, 18.802], [5.345, 8.99, 19.627], [6.78, 7.3, 22.131], [1.204, 9.048, 23.949], [9.403, 7.302, 19.762], [9.262, 9.052, 23.894], [4.011, 5.554, 23.904], [1.429, 8.75, 16.51], [10.095, 3.912, 15.644], [9.469, 10.496, 15.996], [4.114, 8.186, 16.09], [2.971, 5.461, 13.934], [1.913, 0.188, 14.212], [5.522, 3.273, 12.051], [1.476, 2.04, 16.309], [7.477, 6.629, 15.59], [2.688, 7.345, 18.478], [4.353, 2.564, 16.14], [7.497, 9.454, 12.926], [0.04, 7.098, 17.888]]}, "structure_after_r2SCAN": {"cell_angstrom": [10.5, 10.5, 29.0], "elements": "O O Si O O O O Si Si O O Si O O O Si O O Si Si Si O O Si O O O Si O O Si Si O O O O O Si Si O O O Si Si O O Si O O Si O O O O O O O O O Si O Si Si O O O O Si Si O O Si Hf O O O Hf Hf O O O Hf O Hf O Hf Hf O O Hf Hf O O O O Hf O O O O Hf Hf O Hf Hf O O O O O O O O O Hf Hf Hf Hf O O O O O Hf O O Hf O O O O Hf O O O Hf Hf O O O Hf O O O Rb Rb Rb Rb Rb O O Rb O Rb Rb O", "tags": "100010111010110001101101111100110011101101010001000101011110010100001000112212121111212222222122211212122112112211121222122111111112122211221221111111111111", "positions_angstrom": [[7.394, 3.75, 10.277], [0.514, 7.755, 7.842], [7.578, 5.099, 5.88], [5.448, 2.96, 7.235], [10.009, 10.508, 11.797], [6.96, 9.418, 5.663], [9.558, 2.316, 10.821], [8.655, 3.574, 11.322], [2.605, 0.458, 9.392], [1.35, 4.02, 5.296], [9.761, 9.047, 14.115], [0.034, 3.964, 6.28], [1.068, 0.865, 9.916], [5.1, 8.046, 11.808], [3.249, 5.728, 5.526], [6.077, 6.374, 8.134], [7.47, 6.648, 5.307], [9.949, 6.276, 9.622], [9.787, 0.848, 10.079], [3.808, 7.034, 6.29], [6.445, 4.27, 13.023], [6.436, 5.77, 12.267], [5.039, 7.69, 5.462], [0.384, 8.941, 15.315], [1.411, 6.113, 11.461], [9.712, 7.657, 11.862], [4.757, 3.694, 9.549], [5.442, 6.509, 11.245], [6.71, 7.757, 7.567], [0.316, 5.029, 7.472], [5.906, 3.069, 10.523], [4.343, 9.019, 10.67], [4.504, 6.445, 7.664], [2.979, 3.756, 7.367], [0.989, 7.411, 15.357], [3.454, 10.421, 10.71], [9.611, 4.861, 11.69], [4.164, 3.02, 8.192], [10.277, 6.269, 11.209], [1.596, 8.84, 12.613], [4.05, 3.232, 5.044], [2.071, 5.983, 9.05], [5.555, 2.891, 5.628], [0.027, 9.084, 12.506], [9.461, 0.794, 8.474], [3.743, 1.508, 8.6], [9.966, 0.881, 6.945], [6.1, 1.481, 10.361], [0.534, 10.145, 6.632], [2.902, 4.169, 5.776], [2.411, 9.718, 8.372], [5.714, 9.47, 9.91], [6.595, 4.036, 5.116], [7.894, 3.423, 12.771], [0.008, 2.388, 6.668], [8.251, 10.544, 10.247], [6.081, 6.424, 9.753], [3.954, 5.779, 11.208], [3.252, 7.956, 10.109], [0.559, 6.25, 8.483], [9.084, 4.483, 5.715], [6.758, 0.193, 9.594], [1.488, 8.949, 7.286], [6.121, 4.484, 14.516], [8.576, 0.774, 6.135], [6.12, 1.372, 5.453], [6.996, 5.216, 7.416], [7.029, 0.372, 6.389], [2.67, 6.482, 10.48], [2.605, 8.134, 6.4], [6.599, 0.377, 8.014], [6.583, 7.89, 5.943], [1.271, 3.421, 17.13], [0.131, 1.627, 17.108], [6.168, 6.937, 22.763], [1.249, 1.689, 20.957], [3.93, 5.094, 18.68], [2.36, 10.436, 21.239], [7.582, 8.604, 17.205], [9.026, 5.187, 20.759], [5.358, 5.072, 17.171], [1.403, 6.817, 17.379], [0.122, 5.231, 17.035], [9.292, 5.233, 18.627], [3.725, 3.439, 22.728], [1.339, 10.515, 17.51], [-0.227, 1.685, 22.344], [3.779, 1.689, 20.763], [8.974, 3.438, 22.719], [2.363, 3.438, 21.248], [7.61, 6.936, 21.235], [8.972, 6.941, 22.715], [6.169, 10.432, 22.764], [2.628, 3.434, 19.01], [0.916, 3.437, 22.771], [5.024, 1.683, 22.348], [3.776, 5.186, 20.764], [7.947, 1.818, 17.067], [-0.13, 3.473, 18.759], [6.495, 5.184, 20.956], [3.977, 8.578, 18.582], [5.023, 8.683, 22.342], [2.637, 5.189, 17.035], [5.024, 5.184, 22.349], [7.611, 3.435, 21.241], [7.9, 6.928, 19.128], [5.162, 6.882, 19.12], [1.246, 5.186, 20.958], [7.86, 5.208, 17.136], [2.67, 1.647, 17.112], [9.023, 8.685, 20.752], [6.496, 1.685, 20.954], [-0.122, 7.085, 18.673], [5.007, 8.012, 16.845], [6.6, 3.473, 17.617], [-0.229, 5.186, 22.347], [6.675, 10.627, 17.123], [2.36, 6.938, 21.242], [0.915, 6.939, 22.765], [9.027, 1.69, 20.756], [6.506, 10.367, 15.194], [3.774, 8.684, 20.758], [6.168, 3.433, 22.768], [4.007, 1.654, 18.637], [7.897, 3.455, 19.137], [-0.085, 10.419, 18.988], [9.301, 1.689, 18.674], [5.172, 3.389, 19.042], [5.429, 1.882, 17.047], [2.624, 6.83, 19.058], [2.67, 10.486, 19.114], [-0.229, 8.686, 22.339], [7.87, 10.507, 18.998], [1.242, 8.687, 20.947], [3.726, 10.434, 22.714], [7.61, 10.435, 21.234], [6.446, 6.832, 17.641], [5.097, 10.299, 18.407], [6.494, 8.686, 20.946], [0.917, 10.433, 22.764], [9.101, 8.776, 18.611], [8.975, 10.437, 22.709], [3.724, 6.939, 22.719], [1.337, 10.267, 15.264], [9.499, 5.094, 14.701], [9.577, 11.953, 14.803], [3.79, 9.453, 14.914], [2.813, 5.824, 14.057], [1.734, 1.444, 12.818], [5.432, 3.367, 12.049], [1.137, 3.361, 15.144], [7.146, 7.76, 14.582], [2.411, 8.695, 17.276], [4.035, 2.957, 15.229], [7.313, 10.775, 12.845], [-0.242, 9.199, 16.847]]}, "run_times": ["melt and quench of 2 cells with the learned potential PET-MAD, 64 runs (156 atoms): 2,021 to 5,232 s each on 4 vCPUs (AMD EPYC, Intel Xeon).", "r²SCAN relaxation, 121 runs (156 atoms): 140 to 1,164 s each on 16 vCPUs (AMD EPYC, Intel Xeon).", "HSE06 single point, 4 runs (156 atoms): 389 to 1,005 s each on 16 vCPUs (AMD EPYC, Intel Xeon)."]}